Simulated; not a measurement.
{"formula": "Hg2CdGeF6", "space_group": "C2/m", "property": "effective masses", "method": {"name": "r²SCAN+rVV10 without spin–orbit coupling or phonons, as the bare bands' conductivity masses, averaged over each edge's carriers at 300 K", "program": "The DFT code and BoltzTraP2 26.3.1", "known_error": "In our tests against HSE06 with spin–orbit coupling, r²SCAN's mean masses were 8% off for the electrons of 12 semiconductors and 13% off for the holes of nine, which were mostly too light."}, "notes": ["The layers lie in the bc plane.", "A carrier's mass is the harmonic mean over directions.", "The distance to the next band is the least at one k-point, among the states within 0.1 eV of the edge.", "Spin–orbit coupling on its heavy atoms can change the masses markedly.", "Coordinates of k are in the reciprocal axes of the conventional cell.", "The remaining notes are on the crystal's structure and ground state.", "The gap of a halide in r²SCAN+rVV10 is typically 25 to 35% too narrow, by our tests."], "caution": "Some of these results are doubtful; see the notes after them.", "structure": {"cell": {"a": 11.544, "b": 5.817, "c": 4.929, "beta": 91.11}, "sites": [["Hg", "4i", 0.2185, 0, 0.8041], ["Cd", "2a", 0, 0, 0], ["Ge", "2d", 0, 0.5, 0.5], ["F", "4i", 0.3769, 0, 0.2806], ["F", "8j", 0.0687, 0.2789, 0.2962]], "relaxed_in": "r²SCAN+rVV10", "starting_structure": "a calculated one from the Alexandria database"}, "values": {"electron_mass_mₑ": 0.58, "electron_masses_by_direction_mₑ": {"along a": 0.39, "along b": 0.61, "normal to the ab plane": 1.0}, "electron_mass_within_layers_mₑ": 0.77, "electron_density_of_states_mass_mₑ": 0.94, "effective_density_of_conduction_states_at_300_K_per_cm3": 2.3e+19, "conduction_bottom_at": "near k = (1, 0.25, 0)", "distance_to_the_next_conduction_band_eV": 2.34, "hole_mass_mₑ": 2.9, "hole_masses_by_direction_mₑ": {"along [101]": 1.5, "along b": 3.1, "at 21° from c": 18}, "hole_mass_within_layers_mₑ": 4.3, "hole_density_of_states_mass_mₑ": 6.4, "effective_density_of_valence_states_at_300_K_per_cm3": 4.1e+20, "valence_top_at": "near k = (0.83, 0, −0.29)", "distance_to_the_next_valence_band_eV": 0.75}, "ground_state": {"method": "r²SCAN+rVV10", "program": "dft", "energy_above_hull_meV_per_atom": 81, "magnetic_order": "none"}, "notes_on_the_results": {"notes": ["HSE06 puts the valence top near k = (0.67, 0, −0.17), so the holes' masses may differ from these."]}, "run_times": {"this_property": ["r²SCAN+rVV10 single point with band energies, 5 runs (10 atoms, 60 k-points): from 5 s (bands at 95 k-points) to 20 s (bands at 267 k-points) on 16 vCPUs (Intel Xeon), summing to 66 s.", "r²SCAN+rVV10 single point with band energies (10 atoms, 60 k-points, bands at 1 k-point): 9 s on 4 vCPUs (Intel Xeon).", "BoltzTraP2, band interpolation and Boltzmann transport (10 atoms, 2 bands, 597 irreducible k-points): 5 s on 4 vCPUs (AMD EPYC).", "Together these used 19 vCPU-minutes."]}}